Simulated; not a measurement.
{"formula": "NaMnPaN3", "space_group": "C2/m", "property": "magnetic ground state among collinear orders", "method": {"name": "r²SCAN", "program": "dft", "known_error": "On insulators without a U in our tests, it told rightly whether a magnet has a net moment or is an antiferromagnet in 124 of 135, missed measured ordered moments by 0.4 μB on average, and gave an order to 9 of 22 that really have none. Its competing phases and elements may have used any of our builds. Put on one zero, their energies agreed within 0.13 meV per atom in nine of ten, but about one magnetic run in fifty ended in another state."}, "notes": ["The moments are spins alone, and a site's is that within a sphere whose radius is about 0.4 of its atom's shortest bond.", "The values with spin–orbit coupling rest on a further run, with no atom moved and the spins started along c. All the others leave it out.", "Few compounds of Pa have been made, so a missing competing phase is likelier than usual."], "caution": "Some of these results are doubtful; see the notes after them.", "structure": {"cell": {"a": 12.982, "b": 3.768, "c": 6.723, "beta": 104.79}, "sites": [["Na", "4i", 0.1516, 0, 0.0751], ["Mn", "4i", 0.4933, 0, 0.7456], ["Pa", "4i", 0.1519, 0, 0.5909], ["N", "4i", 0.0081, 0, 0.2893], ["N", "4i", 0.3317, 0, 0.6257], ["N", "4i", 0.352, 0, 0.2121]], "relaxed_in": "r²SCAN", "starting_structure": "a calculated one from the Alexandria database"}, "values": {"magnetic_order": "antiferromagnetic", "kind_of_order_is_decided_in_this_method": true, "net_moment_μB_per_formula_unit": 0.0, "site_moments_μB": {"Mn": [2.86, -2.86]}, "with_spin_orbit": {"sizes_of_spin_moments_μB": {"Mn": 2.86}}, "without_it_on_the_same_k_points": {"sizes_of_spin_moments_μB": {"Mn": 2.86}}, "list_of_orders": [{"order": "the ground state's order (spins opposed in all of the Mn–Mn pairs at 3.36 Å, all at 3.47 Å, all at 3.73 Å and half at 6.63 Å)", "energy_meV_per_magnetic_atom": -76}, {"order": "spins opposed in none of the Mn–Mn pairs at 3.36 Å, all at 3.47 Å, all at 3.73 Å and half at 6.63 Å", "energy_meV_per_magnetic_atom": -31}, {"order": "spins opposed in all of the Mn–Mn pairs at 3.36 Å, all at 3.47 Å, none at 3.73 Å and all at 6.63 Å", "energy_meV_per_magnetic_atom": -28}, {"order": "spins opposed in all of the Mn–Mn pairs at 3.36 Å, all at 3.47 Å, none at 3.73 Å and none at 6.63 Å", "energy_meV_per_magnetic_atom": -27}, {"order": "parallel spins", "energy_meV_per_magnetic_atom": 0}]}, "ground_state": {"method": "r²SCAN", "program": "dft", "energy_above_hull_meV_per_atom": 61}, "notes_on_the_results": {"notes": ["By their coarse meshes of k-points, the list's energies can be several meV off.", "Spins are opposed in all of the Mn–Mn pairs at 3.35 Å and in all at 3.38 Å. The pairs that N bridges at over 140° are Mn–N–Mn at 3.77 Å (166°), all opposed.", "This is the lowest state found from 18 collinear starts. The list's distances and energies, per Mn, are from rougher runs with fewer k-points, on the structure relaxed from parallel spins. With the two compared states relaxed and with the full k-points, this state lies 112 meV per Mn below parallel spins. The list leaves out further states, from −17.3 up. In the list, the states at −31 and 0 are metals.", "Without a U, the gap in r²SCAN of a compound with moments on an open d shell can be several times too narrow."]}}